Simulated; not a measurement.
{"material": "amorphous Sn₆₅In₃₅ oxide", "family": "amorphous oxide semiconductors", "design": {"base": "In", "second": "Sn", "second_percent": 65, "third": null, "third_percent": 0, "fourth": null, "fourth_percent": 0}, "nominal_atomic_percent": {"In": 12.39, "O": 64.6, "Sn": 23.01}, "method": "One cell of this glass, which learned potentials quenched from the melt and DFT then relaxed. One cell's values scatter about the glass's. Springs kept the hot anions from pairing. So fast a quench leaves more disorder than a real glass has, and the composition may really crystallise or unmix. VASP then calculated the cells in r²SCAN+rVV10 at one k-point, without spin. A cell counts as relaxed if no force is over 0.15 eV/Å. A learned potential proposes how the ions follow a strain or a field, and directions in which it slides are pinned. That can leave one cell's modulus a fifth too high. The moduli are Voigt's averages, an upper bound. Neighbours are counted within 1.32 times the cation's usual distance to its three nearest anions, and their means are over the cations. The mean bond length averages each kind of bond's median. The formation energy is from the elements' crystals and molecules, whose runs had their own cutoff and k-meshes, with no correction. The electrons' responses are plain r²SCAN's. ε∞ is from our DFT code, by perturbation theory on a 3×3×3 mesh, with the cells as VASP had relaxed them. The ions' part of κ is VASP's, with Born charges from a finite field at one k-point. The spectrum is VASP's, of independent electrons on a 3×3×3 mesh, with the empty bands raised by HSE06's shift. Tauc's line is fitted where α is 30,000 to 200,000 per cm, and no gap is given where it ends well below the cells' lowest transitions. The index is at 633 nm, from our DFT code's ε∞, with that spectrum's dispersion.", "check_against_measurements": {"summary": "Against measurements on dense films and bulk glasses of oxides and oxynitrides, this method's mean error, and its root-mean-square error in a change, were: density 1% low and 5% (45 cases); Young's modulus 18% low and 21% (29 cases); index 1% high and 3% (34 cases); dielectric constant κ 3% low and 37% (76 cases); Tauc gap 13% low and 23% (31 cases, and 1 with no value). Over amorphous materials of all sorts, they were 1% high and 2% for 50 bond lengths, and 1% high and 13% for 53 coordination numbers. No formation energy or thermal conductivity was compared. Those cases had ε∞ from VASP's finite field at one k-point, so the index and κ with our DFT code's ε∞ haven't been compared with measurements.", "properties": {"density": {"bar": "met", "least_change_taken_as_resolved": "12%"}, "Young's modulus": {"bar": "missed, with an error in a change of 21% (23% among films), against a bar of 11% and 64% for predicting no change", "least_change_taken_as_resolved": "26%"}, "refractive index": {"bar": "missed, with an error in a change of 4.1% among films, against a bar of 3.5% and 19% for predicting no change", "least_change_taken_as_resolved": "7%"}, "dielectric constant κ": {"bar": "missed, with an error in a change of 37% (45% among films), against a bar of 15% and 90% for predicting no change", "least_change_taken_as_resolved": "57%"}, "mean bond length": {"bar": "missed, with an error in a change of 2.7% among films, against a bar of 2% and 22% for predicting no change", "least_change_taken_as_resolved": "4%"}, "mean coordination number": {"bar": "missed, with an error in a change of 13% (15% among films), against a bar of 10% and 69% for predicting no change", "least_change_taken_as_resolved": "17%"}}}, "atoms_in_the_cell": {"In": 12, "O": 64, "Sn": 23}, "density_g_per_cm3": 6.748, "youngs_modulus_gpa": 125.026, "mean_coordination": 5.971, "mean_bond_length_angstrom": 2.111, "formation_energy_ev_per_atom": -1.768, "static_dielectric_constant": 17.339, "refractive_index": 2.164, "bulk_modulus_gpa": 117.289, "shear_modulus_gpa": 47.275, "electronic_dielectric_constant": 4.413, "hse06_gap_between_levels_at_gamma_ev": 2.093, "failures": [], "structure_from_the_learned_potential": {"cubic_cell_side_angstrom": 10.818, "positions_angstrom": {"In": [[4.335, 6.72, 3.166], [9.802, 3.683, 1.795], [7.583, 5.148, 6.442], [5.7, 0.666, 6.606], [6.71, 3.272, 2.926], [1.538, 8.572, 4.448], [7.242, 6.277, 1.264], [5.279, 1.415, 0.164], [2.933, 3.411, 3.03], [0.365, 1.716, 9.983], [3.309, 2.866, 8.386], [5.236, 9.534, 8.893]], "O": [[7.809, 4.287, 1.461], [0.389, 2.2, 1.201], [9.578, 5.95, 8.087], [10.138, 1.338, 5.422], [2.898, 7.685, 0.407], [7.828, 3.563, 7.829], [6.467, 4.061, 4.759], [1.763, 8.505, 8.699], [4.886, 3.1, 1.91], [4.141, 2.309, 4.447], [6.302, 0.629, 8.747], [7.349, 5.636, 9.99], [9.728, 4.0, 10.377], [9.611, 10.329, 0.029], [7.657, 10.2, 2.429], [5.231, 5.848, 1.477], [10.133, 10.722, 2.818], [5.532, 10.739, 4.477], [3.862, 10.768, 7.917], [1.44, 6.008, 7.664], [4.996, 2.514, 7.197], [5.81, 3.448, 10.137], [8.722, 10.733, 7.575], [8.388, 7.771, 0.415], [0.224, 8.249, 0.883], [2.881, 10.06, 5.336], [7.508, 1.517, 5.677], [2.851, 3.999, 6.553], [9.242, 1.81, 9.104], [7.217, 7.116, 7.398], [3.528, 2.413, 10.421], [5.936, 9.289, 6.761], [8.896, 5.054, 4.873], [2.065, 1.538, 6.816], [0.721, 0.088, 8.742], [7.932, 7.491, 2.953], [3.794, 5.005, 4.265], [2.175, 9.801, 2.838], [9.25, 7.727, 5.988], [5.437, 5.371, 6.778], [4.413, 7.651, 8.461], [1.705, 10.573, 0.368], [10.509, 3.401, 7.038], [0.697, 9.203, 6.336], [2.565, 4.747, 1.459], [3.64, 5.067, 9.414], [1.803, 1.597, 3.662], [7.364, 9.043, 9.101], [0.993, 6.054, 10.218], [0.571, 6.685, 5.284], [7.438, 1.586, 0.163], [1.392, 3.258, 9.167], [10.436, 8.271, 3.382], [1.247, 4.079, 4.378], [10.466, 5.613, 2.328], [9.893, 8.395, 8.725], [3.219, 7.281, 5.771], [4.846, 8.655, 2.488], [8.019, 9.726, 4.906], [8.577, 2.338, 3.036], [3.898, 0.6, 1.969], [2.245, 7.012, 3.114], [4.917, 10.113, 10.804], [5.799, 7.433, 4.656]], "Sn": [[0.931, 2.56, 5.614], [8.67, 0.654, 4.082], [9.583, 6.668, 4.108], [5.11, 7.329, 6.58], [3.661, 0.418, 3.951], [3.476, 9.522, 1.204], [2.736, 6.815, 9.284], [9.276, 9.016, 1.81], [0.056, 7.48, 7.179], [8.287, 7.195, 9.261], [1.287, 6.498, 1.395], [6.486, 9.086, 3.663], [4.291, 4.33, 0.329], [2.062, 10.383, 7.234], [2.189, 5.567, 5.523], [0.127, 4.698, 8.828], [0.427, 9.336, 10.006], [7.758, 3.553, 9.936], [4.761, 3.791, 5.704], [7.982, 9.04, 6.82], [1.032, 0.536, 2.128], [8.946, 1.989, 7.057], [8.085, 0.158, 9.605]]}}, "structure_relaxed_by_dft": {"cubic_cell_side_angstrom": 10.809, "positions_angstrom": {"In": [[4.333, 6.709, 3.147], [9.792, 3.681, 1.789], [7.602, 5.149, 6.45], [5.695, 0.674, 6.597], [6.699, 3.259, 2.93], [1.533, 8.562, 4.436], [7.233, 6.268, 1.264], [5.26, 1.42, 0.184], [2.932, 3.413, 3.026], [0.386, 1.705, 9.982], [3.297, 2.837, 8.377], [5.235, 9.53, 8.889]], "O": [[7.795, 4.28, 1.466], [0.395, 2.208, 1.208], [9.553, 5.94, 8.08], [10.142, 1.33, 5.417], [2.901, 7.68, 0.403], [7.818, 3.55, 7.824], [6.475, 4.066, 4.759], [1.773, 8.512, 8.69], [4.875, 3.098, 1.91], [4.154, 2.311, 4.45], [6.302, 0.64, 8.737], [7.324, 5.637, 9.976], [9.707, 4.014, 10.374], [9.603, 10.318, 0.032], [7.664, 10.181, 2.405], [5.219, 5.847, 1.452], [10.141, 10.713, 2.823], [5.535, 10.722, 4.453], [3.852, 10.766, 7.924], [1.431, 6.005, 7.657], [4.986, 2.51, 7.19], [5.793, 3.444, 10.118], [8.723, 10.712, 7.585], [8.442, 7.726, 0.429], [0.247, 8.257, 0.881], [2.882, 10.053, 5.333], [7.512, 1.504, 5.673], [2.843, 3.993, 6.547], [9.241, 1.808, 9.109], [7.214, 7.128, 7.404], [3.505, 2.409, 10.419], [5.933, 9.294, 6.757], [8.91, 5.03, 4.875], [2.056, 1.531, 6.818], [0.709, 0.088, 8.719], [7.905, 7.467, 2.962], [3.793, 5.005, 4.263], [2.175, 9.785, 2.829], [9.23, 7.709, 5.966], [5.443, 5.379, 6.776], [4.407, 7.65, 8.451], [1.698, 10.577, 0.359], [10.496, 3.399, 7.033], [0.69, 9.187, 6.321], [2.559, 4.755, 1.457], [3.632, 5.069, 9.396], [1.807, 1.592, 3.675], [7.343, 9.038, 9.155], [0.987, 6.055, 10.207], [0.564, 6.669, 5.268], [7.424, 1.59, 0.182], [1.385, 3.255, 9.155], [10.426, 8.258, 3.371], [1.24, 4.077, 4.368], [10.455, 5.61, 2.325], [9.886, 8.384, 8.71], [3.208, 7.278, 5.782], [4.851, 8.642, 2.464], [8.019, 9.715, 4.891], [8.573, 2.33, 3.033], [3.885, 0.608, 1.966], [2.245, 7.003, 3.114], [4.904, 10.113, 10.795], [5.784, 7.437, 4.651]], "Sn": [[0.933, 2.566, 5.616], [8.677, 0.651, 4.078], [9.567, 6.652, 4.092], [5.105, 7.332, 6.573], [3.665, 0.424, 3.951], [3.47, 9.512, 1.2], [2.732, 6.817, 9.272], [9.289, 9.014, 1.803], [0.042, 7.462, 7.156], [8.276, 7.198, 9.262], [1.282, 6.494, 1.394], [6.488, 9.073, 3.639], [4.278, 4.326, 0.317], [2.059, 10.364, 7.23], [2.186, 5.563, 5.517], [0.121, 4.697, 8.826], [0.426, 9.329, 9.988], [7.74, 3.553, 9.931], [4.767, 3.799, 5.706], [7.978, 9.037, 6.802], [1.043, 0.544, 2.129], [8.944, 1.977, 7.058], [8.072, 0.165, 9.616]]}}, "run_times": ["r²SCAN response to a field in our DFT code, 4 runs (96 to 99 atoms): 30 to 32 s each on one H100."]}